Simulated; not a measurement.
{"formula": "LuPd2In", "space_group": "Fm-3m", "property": "surface energy and work function", "of": {"face": "(1 0 0)", "terminations": ["2 Pd, with LuIn at 1.67 Å beneath it as cut", "LuIn, with 2 Pd at 1.67 Å beneath it as cut"]}, "method": {"name": "r²SCAN on a slab", "program": "dft", "known_error": "In our r²SCAN tests, work functions were 0.2 eV too low on average and up to 0.7 (37 faces of 16 crystals), and five elements' mean surface energies within 21% of measurement; compounds' are untested."}, "notes": ["The surface stress is rough: in our test on one face of a metal, it went from 0.8 to 1.9 N/m with the mesh and the thickness.", "The cut breaks 18.0 Lu–Pd (2.89 Å), 18.0 Pd–In (2.89 Å), 9.0 Lu–In (3.33 Å) and 9.0 Pd–Pd (3.33 Å) bonds per nm², for the two new faces together.", "The slab's two sides differ, so its energy and stress are their means, and any pair of numbers is in the order of the terminations.", "The slab is bare and stoichiometric. A learned potential (PET-OMat) chose its cut and starting positions, from which r²SCAN relaxed it, with its middle held. A reconstruction may have been missed, and no other thickness was tried."], "caution": "The crystal's structure or ground state is in some doubt; see the notes after the results.", "values": {"mean_surface_energy_J_per_m2": 1.53, "work_function_eV": [4.53, 3.54], "mean_tensile_surface_stress_averaged_over_directions_N_per_m": 1.6, "outer_atoms_move_out_from_slab_middle_A": [{"Pd": -0.17}, {"Lu": -0.04, "In": -0.01}]}, "structure": {"cell": {"a": 6.663}, "sites": [["Lu", "4a", 0, 0, 0], ["Pd", "8c", 0.25, 0.25, 0.25], ["In", "4b", 0.5, 0.5, 0.5]], "relaxed_in": "r²SCAN", "starting_structure": "a calculated one from the Materials Project", "slab": {"atoms": 20, "thickness_A": 16.7, "surface_cell": {"a": 4.71, "b": 4.71, "gamma": 90.0}}}, "ground_state": {"method": "r²SCAN", "program": "dft", "energy_above_hull_meV_per_atom": 0, "magnetic_order": "none"}, "notes_on_the_results": {"notes": ["Another cut of this face gives 1.51 J/m².", "The remaining notes are on the crystal's structure and ground state.", "Learned potentials relaxed some other structures of this formula and put them higher, and DFT didn't calculate them, so one may still be lower."]}, "run_times": {"this_property": ["The learned potential PET-OMat, first guess at the structure, which DFT may not use (4 atoms): 8 s on 4 vCPUs (AMD EPYC).", "The learned potential PET-OMat, screening and relaxations of candidate slabs, 3 runs (at most 112 atoms): from 20 s (1 face) to 1.8 min (8 faces) on 16 vCPUs (AMD EPYC), summing to 2.5 min.", "r²SCAN relaxation in a fixed cell (28 atoms, 48 k-points, cell with vacuum, 4 steps): 63 s on 4 vCPUs (AMD EPYC 9R45).", "r²SCAN relaxation in a fixed cell, 4 runs (cell with vacuum): from 26 s (16 atoms, 64 k-points, 4 steps) to 79 s (32 atoms, 40 k-points, 5 steps) on 16 vCPUs (Intel Xeon), summing to 3.5 min.", "r²SCAN single point, 7 runs: from 47 s (4 atoms, 2,448 k-points) to 7.2 min (32 atoms, 84 k-points, cell with vacuum) on 4 vCPUs, summing to 18 min.", "r²SCAN single point, 3 runs (cell with vacuum): from 27 s (16 atoms, 144 k-points) to 58 s (40 atoms, 81 k-points) on 16 vCPUs (Intel Xeon), summing to 2.4 min.", "Together these used 3.5 vCPU-hours.", "These runs were for 5 cuts of its faces together."]}}